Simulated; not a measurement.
{"formula": "Mn2IrTe6", "space_group": "P-31m", "property": "one free layer's structure and bands, and the energy to peel it off the crystal", "method": {"name": "r²SCAN+rVV10", "program": "dft", "known_error": "Layers with moments or a Hubbard U are all but untested against measurement, and in our tests of r²SCAN+rVV10 on others its exfoliation energies lay within the wide scatter of measurements for three crystals and 35% under the one measurement for a fourth, and of gapless layers only graphene has been compared, whose work function it put 0.3 eV too low."}, "notes": ["Energies are for each Å² that the layer has in the crystal.", "The layer's values leave out spin–orbit coupling.", "The free layer keeps the order of spins that it has within the crystal, though the crystal as a whole is antiferromagnetic, and no other was tried.", "r²SCAN can give a metal moments that the real one lacks, so the layer's may be false, and so may the bands that it has with them.", "The shortest contact between the crystal's layers is Te–Te.", "The layer was relaxed with about 14 Å of vacuum between its images, keeping its symmetry, and wasn't tested for distortions or unstable vibrations. Its cell is converged to about 0.3% by its stress, with any steps made between relaxations in fixed cells.", "The space group and the ground state are the bulk crystal's, as are the sizes of the errors in the later notes, though their warnings about the method hold for the layer too.", "The remaining notes are on the crystal's structure and ground state.", "r²SCAN+rVV10 can give a metal moments that are too large, or that the real one lacks, and can choose the wrong order."], "caution": "Some of these results are doubtful; see the notes after them.", "values": {"exfoliation_energy_meV_per_Å2": 24.8, "exfoliation_energy_meV_per_atom": 112, "exfoliation_energy_without_relaxing_the_layer_meV_per_Å2": 33.1, "layer_band_gap_eV": 0.0, "layer_states_at_fermi_level_per_eV_per_atom": 0.23, "layer_work_function_eV": 4.95, "layer_magnetic_order": "ferromagnetic", "layer_net_moment_μB_per_formula_unit": 5.66, "layer_thickness_between_outermost_nuclei_Å": 3.1, "layer_strain_when_freed_percent": -4.8, "layer_spacing_in_the_crystal_Å": 5.69, "shortest_contact_between_layers_Å": 3.63}, "structure": {"free_layer": {"layer_group_in_its_standard_setting": "p-31m", "cell": {"a": 6.534, "b": 6.534, "gamma": 120.0}, "columns": ["element", "x", "y", "height_Å", "moment_within_its_sphere_μB"], "atoms": [["Mn", 0.3333, 0.6667, 0.0, 3.41], ["Mn", 0.6667, 0.3333, 0.0, 3.41], ["Ir", 0.0, 0.0, 0.0, -0.07], ["Te", 0.0, 0.6675, -1.552, -0.13], ["Te", 0.3325, 0.3325, -1.552, -0.13], ["Te", 0.6675, 0.0, -1.552, -0.13], ["Te", 0.0, 0.3325, 1.552, -0.13], ["Te", 0.3325, 0.0, 1.552, -0.13], ["Te", 0.6675, 0.6675, 1.552, -0.13]], "relaxed_in": "r²SCAN+rVV10"}, "bulk_crystal": {"cell": {"a": 6.862, "c": 5.694}, "sites": [["Mn", "2c", "1/3", "2/3", 0], ["Ir", "1a", 0, 0, 0], ["Te", "6k", 0.3282, 0, 0.2504]], "relaxed_in": "r²SCAN+rVV10", "starting_structure": "a calculated one from the Alexandria database"}}, "ground_state": {"method": "r²SCAN+rVV10", "program": "dft", "energy_above_hull_meV_per_atom": 34, "magnetic_order": "antiferromagnetic"}, "notes_on_the_results": {"notes": ["The layer's energy falls unusually far as it relaxes. That may mean that its electrons have settled in another state than the crystal's, and then its values are false."]}, "run_times": {"this_property": ["r²SCAN+rVV10 single point, 8 runs (spin-polarised): from 8 s (9 atoms, 64 k-points, cell with vacuum) to 2.4 min (18 atoms, 384 k-points) on 16 vCPUs (AMD EPYC), summing to 8.4 min.", "r²SCAN+rVV10 relaxation in a fixed cell, 5 runs (9 atoms, 64 k-points, spin-polarised, cell with vacuum, 5 steps): 15 to 19 s each on 16 vCPUs, summing to 83 s.", "r²SCAN+rVV10 single point with band energies (9 atoms, 81 k-points, bands at 54 k-points, spin-polarised, cell with vacuum): 24 s on 16 vCPUs (AMD EPYC).", "Together these used 2.7 vCPU-hours."]}}